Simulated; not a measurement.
{"material": "amorphous As₃₂Sb₃₁Te₃₇", "family": "infrared chalcogenide glasses", "design": {"base": "As", "second": "Te", "second_percent": 37, "third": "Sb", "third_percent": 31, "fourth": null, "fourth_percent": 0}, "nominal_atomic_percent": {"As": 32.0, "Sb": 31.0, "Te": 37.0}, "method": "One cell of this glass, which learned potentials quenched from the melt and DFT then relaxed. One cell's values scatter about the glass's. The melts were cooled under a load, which was chosen to bring six trial glasses near their measured densities. So fast a quench leaves more disorder than a real glass has, and the composition may really crystallise or unmix. VASP then calculated the cells in r²SCAN+rVV10 at one k-point, without spin. A cell counts as relaxed if no force is over 0.15 eV/Å. A learned potential proposes how the ions follow a strain or a field, and directions in which it slides are pinned. That can leave one cell's modulus a fifth too high. The moduli are Voigt's averages, an upper bound. Neighbours are counted within 0.4 Å of the sum of their covalent radii but not across four-membered rings, and their means are over the atoms. The mean bond length averages each kind of bond's median. The formation energy is from the elements' crystals and molecules, whose runs had their own cutoff and k-meshes, with no correction. The electrons' responses are plain r²SCAN's. The spectrum is of independent electrons on a finer mesh, with the empty bands raised by HSE06's shift. Tauc's line is fitted where α is 100,000 to 400,000 per cm. The index is at 1550 nm, from that spectrum alone. The index leaves out the defects' absorption, below the Tauc gap or under 0.25 eV in r²SCAN. A nearly gapless cell's index can be a fifth from the others'.", "check_against_measurements": {"summary": "Against measurements on chalcogenide films and glasses, this method's mean error, and its root-mean-square error in a change, were: density 3% low and 4% (32 cases, and 1 with no value); Young's modulus 14% low and 20% (32 cases); index 7% high and 11% (18 cases); dielectric constant κ 4% high and 24% (8 cases, and 2 with no value); Tauc gap 22% low and 29% (27 cases). Over amorphous materials of all sorts, they were 1% high and 2% for 50 bond lengths, and 1% high and 13% for 53 coordination numbers. Between like materials the Tauc gap did no better than predicting no change. There were too few cases to judge dielectric constant κ. No formation energy or thermal conductivity was compared.", "properties": {"density": {"bar": "met", "least_change_taken_as_resolved": "10%"}, "Young's modulus": {"bar": "missed, with an error in a change of 20%, against a bar of 13% and 44% for predicting no change", "least_change_taken_as_resolved": "22%"}, "refractive index": {"bar": "missed, with an error in a change of 11%, against a bar of 3.5% and 22% for predicting no change", "least_change_taken_as_resolved": "13%"}, "mean bond length": {"bar": "missed, with an error in a change of 2.7% among films, against a bar of 2% and 22% for predicting no change", "least_change_taken_as_resolved": "4%"}, "mean coordination number": {"bar": "missed, with an error in a change of 13% (15% among films), against a bar of 10% and 69% for predicting no change", "least_change_taken_as_resolved": "17%"}}, "failed": {"Tauc gap, between like materials": "an error in a change of 29%, against a bar of 9% and 24% for predicting no change"}}, "atoms_in_the_cell": {"As": 32, "Sb": 30, "Te": 37}, "density_g_per_cm3": 5.695, "youngs_modulus_gpa": 26.118, "mean_coordination": 2.727, "mean_bond_length_angstrom": 2.746, "formation_energy_ev_per_atom": 0.066, "refractive_index": 4.824, "tauc_gap_ev": 0.594, "bulk_modulus_gpa": 21.964, "shear_modulus_gpa": 10.031, "hse06_gap_between_levels_at_gamma_ev": 0.32, "failures": ["It gave no response to a field. Its gap in r²SCAN is under 0.25 eV, which is too narrow for a finite field."], "structure_from_the_learned_potential": {"cubic_cell_side_angstrom": 14.538, "positions_angstrom": {"As": [[9.915, 11.176, 5.293], [10.989, 14.336, 6.822], [7.095, 7.672, 1.167], [0.056, 4.23, 6.751], [4.157, 2.656, 12.562], [11.239, 12.792, 3.983], [13.515, 5.655, 8.434], [13.42, 5.314, 4.893], [13.443, 12.648, 0.933], [6.979, 4.205, 10.162], [9.009, 7.922, 4.606], [4.421, 4.595, 1.139], [10.293, 4.15, 7.626], [8.929, 14.255, 5.456], [12.782, 9.25, 8.411], [10.905, 11.92, 7.436], [11.169, 9.056, 5.005], [11.394, 3.268, 5.586], [4.901, 14.463, 6.461], [7.058, 8.059, 11.493], [8.148, 9.261, 2.723], [6.41, 2.763, 13.669], [11.269, 6.381, 7.624], [12.082, 9.157, 2.712], [4.935, 2.738, 10.248], [5.897, 2.093, 3.405], [13.224, 2.127, 6.863], [5.671, 6.316, 9.47], [6.418, 4.399, 2.574], [7.325, 7.082, 7.799], [13.239, 11.213, 6.988], [10.152, 9.944, 1.425]], "Sb": [[1.612, 14.324, 7.222], [1.077, 0.501, 12.277], [4.0, 2.569, 7.305], [3.492, 2.29, 2.219], [8.847, 8.652, 9.6], [13.626, 10.12, 10.89], [5.335, 10.195, 11.421], [4.217, 13.981, 3.958], [2.47, 10.564, 6.885], [0.374, 6.747, 14.113], [8.369, 8.942, 13.646], [0.064, 4.091, 2.795], [13.453, 11.382, 3.304], [6.194, 9.421, 7.228], [8.261, 1.784, 11.812], [9.016, 2.234, 4.665], [0.459, 0.193, 1.715], [0.468, 7.873, 7.862], [6.914, 0.552, 1.487], [3.252, 6.276, 4.863], [4.52, 10.415, 1.101], [10.022, 12.598, 10.394], [8.754, 5.546, 0.982], [12.148, 2.939, 9.21], [0.881, 11.126, 14.394], [3.86, 12.84, 8.317], [1.298, 5.038, 10.516], [4.489, 13.684, 12.913], [11.745, 0.902, 13.857], [7.308, 0.343, 7.523]], "Te": [[3.6, 5.474, 7.958], [13.642, 5.002, 12.303], [2.574, 3.169, 4.758], [9.995, 5.751, 3.554], [1.694, 9.771, 2.203], [1.703, 12.684, 4.83], [6.772, 3.158, 7.162], [13.072, 1.7, 3.2], [14.321, 12.786, 8.783], [12.891, 5.793, 1.333], [10.032, 0.966, 9.025], [4.201, 9.194, 5.047], [6.515, 11.759, 13.714], [3.447, 5.212, 12.4], [2.99, 6.573, 1.998], [2.7, 12.247, 11.301], [10.751, 10.256, 11.765], [10.441, 7.02, 13.695], [3.999, 8.961, 8.978], [3.209, 12.99, 0.937], [9.536, 1.573, 1.934], [10.6, 3.225, 12.764], [7.515, 11.84, 9.288], [9.868, 12.542, 1.799], [13.328, 9.127, 13.826], [0.208, 7.598, 4.841], [14.516, 2.31, 14.249], [1.285, 8.14, 10.788], [5.893, 0.279, 10.313], [10.559, 6.44, 10.172], [3.664, 8.915, 13.42], [6.982, 5.149, 12.743], [6.112, 5.874, 4.668], [13.043, 13.938, 11.845], [6.674, 12.766, 3.216], [9.263, 13.901, 12.953], [1.192, 2.086, 9.947]]}}, "structure_relaxed_by_dft": {"cubic_cell_side_angstrom": 14.644, "positions_angstrom": {"As": [[9.961, 11.448, 5.304], [11.054, 14.556, 6.789], [7.244, 7.638, 1.164], [0.047, 4.3, 6.798], [4.195, 2.677, 12.734], [11.325, 12.95, 3.875], [13.646, 5.823, 8.443], [13.558, 5.366, 4.899], [13.483, 12.7, 0.919], [6.872, 4.317, 10.305], [9.037, 8.062, 4.676], [4.664, 4.61, 1.166], [10.397, 4.302, 7.617], [8.989, 14.464, 5.437], [12.784, 9.348, 8.386], [10.998, 12.136, 7.453], [11.152, 9.284, 5.15], [11.458, 3.372, 5.54], [5.01, 14.514, 6.577], [7.127, 8.095, 11.656], [8.179, 9.326, 2.737], [6.48, 2.828, 13.744], [11.408, 6.537, 7.605], [12.142, 9.214, 2.903], [4.874, 2.762, 10.36], [5.97, 2.089, 3.39], [13.276, 2.188, 6.833], [5.512, 6.441, 9.581], [6.639, 4.377, 2.622], [7.239, 7.18, 7.923], [13.312, 11.375, 7.002], [10.234, 9.921, 1.5]], "Sb": [[1.639, 0.001, 7.904], [0.964, 0.109, 12.459], [4.09, 2.387, 7.276], [3.586, 2.364, 2.229], [8.81, 8.708, 9.671], [13.555, 10.045, 10.953], [5.399, 10.224, 11.567], [4.301, 14.215, 4.077], [2.463, 10.788, 6.866], [0.355, 6.895, 14.123], [8.519, 8.999, 13.77], [0.081, 4.112, 2.797], [13.522, 11.484, 3.32], [6.164, 9.547, 7.319], [8.268, 1.921, 11.763], [9.078, 2.358, 4.681], [0.372, 0.115, 1.804], [0.433, 8.039, 7.825], [6.988, 0.492, 1.488], [3.423, 6.336, 4.896], [4.428, 10.372, 1.156], [10.027, 12.748, 10.399], [9.015, 5.602, 1.004], [12.206, 3.034, 9.175], [0.772, 11.161, 14.42], [3.951, 12.95, 8.553], [1.335, 5.13, 10.589], [4.444, 13.709, 13.1], [11.736, 0.907, 13.842], [7.445, 0.307, 7.572]], "Te": [[3.6, 5.411, 8.06], [13.805, 4.921, 12.449], [2.711, 3.223, 4.801], [10.267, 6.05, 3.527], [1.602, 9.637, 2.006], [1.941, 12.82, 4.829], [6.842, 3.133, 7.243], [13.099, 1.767, 3.175], [0.038, 12.474, 8.968], [13.093, 5.897, 1.394], [10.096, 1.074, 9.022], [4.277, 9.342, 5.079], [6.49, 11.843, 13.876], [3.396, 5.232, 12.624], [3.133, 6.546, 2.002], [2.754, 12.174, 11.366], [10.805, 10.425, 11.845], [10.55, 6.999, 13.624], [4.002, 9.034, 9.097], [3.122, 12.917, 0.923], [9.596, 1.489, 1.968], [10.703, 3.293, 12.687], [7.468, 11.955, 9.425], [9.959, 12.525, 1.713], [13.259, 9.138, 13.999], [0.293, 7.625, 4.902], [0.027, 2.136, 14.339], [1.294, 7.988, 11.009], [5.944, 0.32, 10.398], [10.714, 6.633, 10.182], [3.754, 8.86, 13.503], [7.018, 5.241, 12.836], [6.286, 5.854, 4.708], [12.958, 14.129, 11.702], [6.59, 12.806, 3.226], [9.23, 14.105, 12.907], [1.394, 1.755, 10.191]]}}, "run_times": ["melt and quench on a learned NEP in LAMMPS, and an anneal on PET-MAD-S 1.6, 6 runs (98 to 101 atoms): 1,056 to 2,069 s each on 4 vCPUs (AMD EPYC).", "r²SCAN+rVV10 relaxation in VASP, 6 runs (98 to 101 atoms): 627 to 1,814 s each on 16 vCPUs (AMD EPYC, Intel Xeon).", "r²SCAN response to a field in VASP, with no result, 2 runs: 103 to 107 s each on 16 vCPUs (AMD EPYC).", "r²SCAN+rVV10 elastic constants in VASP, 6 runs (98 to 101 atoms): 729 to 1,518 s each on 16 vCPUs (AMD EPYC).", "HSE06 levels in VASP, 4 runs (98 to 99 atoms): 177 to 212 s each on 16 vCPUs (AMD EPYC, Intel Xeon).", "r²SCAN optical spectrum in VASP, 4 runs (98 to 99 atoms): 559 to 1,339 s each on 16 vCPUs (AMD EPYC).", "r²SCAN response to a field in VASP, 2 runs (98 to 99 atoms): 2,437 to 3,815 s each on 16 vCPUs (AMD EPYC).", "r²SCAN+rVV10 force constants in VASP, 2 runs (98 to 99 atoms): 675 to 1,941 s each on 16 vCPUs (AMD EPYC)."]}